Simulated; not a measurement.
{"formula": "K3EuF7", "space_group": "Cm", "property": "refractive index and optical absorption", "method": {"name": "r²SCAN by independent particles, moved to HSE06's gap, without excitons, local fields, phonons or spin–orbit coupling", "program": "dft", "known_error": "We have no test on magnets, and in our tests on 54 other crystals with direct gaps over 1.2 eV, it missed the refractive index measured below the gap by 3% on average."}, "notes": ["Spin–orbit coupling, which is left out, splits a partly filled f shell, and may change the gap and this spectrum markedly.", "The onsets share the error of HSE06's gap. We have no test on trivalent europium, whose empty 4f level may set the gap, and in our tests on three chalcogenides of divalent europium, whose gaps start from 4f levels, HSE06 was 1 to 1.5 eV narrower than the measured gap.", "Coordinates of k are in the reciprocal axes of the conventional cell.", "The remaining notes are on the crystal's structure and ground state.", "r²SCAN puts Eu's filled 4f levels too high, which narrows the gap of a compound of divalent Eu or closes it, and its volume can be 5% too small. It also binds trivalent Eu too weakly, by about 0.6 eV for each Eu atom beyond its usual error, in our test against measurement.", "Beside the open 4f shell of trivalent Ce, Eu or Yb, the gap in r²SCAN usually opens at the 4f levels, and was 4 to 8 times too narrow in our tests on five oxides.", "r²SCAN can choose the wrong magnetic order, or give one to a crystal that really has none."], "caution": "Some of these results are doubtful; see the notes after them.", "values": {"refractive_index_at_long_wavelengths": 1.69, "electronic_permittivity": 2.87, "refractive_index_at_589_nm": 1.5, "refractive_index_at_589_nm_by_polarisation": {"at 21° from a": 1.13, "at 57° from c": 1.53, "along b": 1.83}, "birefringence_at_long_wavelengths": 0.11, "birefringence_at_589_nm": 0.698, "abbe_number": null, "onset_of_direct_absorption_at_1_per_μm_eV": 1.22, "onset_above_band_gap_eV": 0.1, "onset_of_direct_absorption_at_10_per_μm_eV": 1.6, "direct_absorption_at_589_nm_per_μm": 6.6, "efficiency_of_an_ideal_solar_cell_0.5_μm_thick_by_direct_absorption_percent": 29.1}, "structure": {"cell": {"a": 8.701, "b": 8.171, "c": 7.1, "beta": 125.4}, "sites": [["K", "2a", 0, 0, 0], ["K", "4b", -0.0012, 0.2661, 0.521], ["Eu", "2a", 0.4561, 0, 0.9872], ["F", "2a", 0.1362, 0, 0.7584], ["F", "2a", 0.3626, 0, 0.2225], ["F", "2a", 0.6452, 0, 0.8752], ["F", "4b", 0.1223, 0.3081, 0.2377], ["F", "4b", 0.3629, 0.2167, 0.7669]], "relaxed_in": "r²SCAN", "starting_structure": "a calculated one from the Alexandria database"}, "ground_state": {"method": "r²SCAN", "program": "dft", "energy_above_hull_meV_per_atom": 15, "magnetic_order": "ferromagnetic"}, "notes_on_the_results": {"notes": ["Every transition is moved up by 0.81 eV, which makes the least direct gap 1.22 eV, as in HSE06. The band gap in HSE06 is 1.12 eV, and without phonons nothing is absorbed between the two.", "The transition across r²SCAN's least direct gap, at the zone-boundary point k = (0.5, 0.5, −0.5), is forbidden or nearly so: its Kane energy 2|p|²/m is under 0.01 eV. No transition at that point up to 3.0 eV higher has a mean Kane energy of 1 eV.", "Up to 8 eV, the mean ε₂, smoothed by 0.1 eV, has peaks of 1.7 at 1.4 eV, 2.4 at 3.4 eV, 0.25 at 6.4 eV and 0.34 at 7.5 eV.", "Light of 589 nm lies above the direct gap, so the index there is the real part of a complex one, which we haven't tested and which can change fast with the wavelength. The mean index rises by 0.1523 from 656 to 486 nm, for an Abbe number of 3.4, which doesn't count, since the crystal absorbs at or near those wavelengths.", "The mean indices, the absorption, its onsets and the efficiency are from n and k averaged over the three principal polarisations, whose permittivities are the eigenvalues of the complex tensor. The electronic permittivity is the mean of those eigenvalues in the static limit, and so needn't be the mean index squared. At 589 nm the three polarisations have indices of 1.17, 1.51 and 1.83, and coefficients 4πk/λ of 12, 3.1 and 4.4 per μm. The principal polarisations aren't all linear here, so their indices differ from those of linear ones, which give the birefringence. Where the polarisations differ much, a real film or powder can be far from their mean, depending on its grains' size and orientation.", "Sunlight (AM1.5G) offers 43.7 mA/cm² above the band gap of 1.12 eV, of which a film 500 nm thick on a mirror, with no reflection at its front, absorbs 38.2 by direct transitions. With only the radiative loss of a perfect absorber with that gap, a film's efficiency would be 29.1%. That is as uncertain as the absorption near the edge.", "At photon energies where a polarisation has a negative ε₁ and an ε₂ under 0.05, it reflects light and hardly absorbs it, so its k counts as zero in the absorption, the onsets and the efficiency.", "The shift exceeds the gap that it corrects, so the strength of the absorption near the edge is uncertain. Where that absorption is strong, the index is uncertain too, even at long wavelengths. In a magnet one shift for all transitions is crude, and those within an ion's own shell, which colour many such crystals, are missing. r²SCAN misplaces the f levels of Eu, so the transitions from or to them are unreliable.", "The remaining notes are on the crystal's structure and ground state.", "Its Eu has a moment of about 6 μB, which marks it as trivalent, or nearly so. The real trivalent ion has no moment in its ground state, since its orbital moment, which is left out here, cancels its spin. r²SCAN also puts its one empty majority-spin 4f level at or just above the Fermi level, which closes any real gap or makes it far too narrow."]}, "run_times": {"this_property": ["HSE06 single point with band energies (11 atoms, 32 k-points, bands at 2 k-points, spin-polarised): 19 s on 16 vCPUs (AMD EPYC).", "r²SCAN single point with independent-particle optics (11 atoms, 200 k-points, 100-point k-mesh for the optics, 102 bands, k·p interpolation between the k-points, spin-polarised): 63 s on 16 vCPUs (Intel Xeon).", "r²SCAN single point with independent-particle optics (11 atoms, 200 k-points, 1 k-point for the optics, 26 empty bands, spin-polarised): 56 s on 16 vCPUs (Intel Xeon).", "Together these used 37 vCPU-minutes."]}}